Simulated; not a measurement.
{"formula": "KZn4(BO3)3", "space_group": "P2/c", "property": "relaxed structure and ground state", "method": {"name": "revPBE+D3", "program": "dft", "in_general": "The crystal is relaxed with density functional theory in a plane-wave PAW code, using revPBE+D3, with spin. That is revPBE, a GGA functional, with the D3(BJ) correction for dispersion forces. DFT starts from a learned potential's guess (PET-MAD or PET-OMat) where that lies near the starting structure, and from the starting structure too where the guess goes far. A few collinear magnetic orders are tried wherever a moment survives, and the relaxation keeps the starting symmetry unless such an order lowers it. All this is at 0 K, for perfectly ordered crystals, without zero-point energy, spin–orbit coupling or a Hubbard U."}, "values": {"volume_Å3_per_atom": 12.77, "density_g_per_cm3": 3.65, "formation_energy_eV_per_atom": -1.849, "band_gap_eV": 2.94, "least_direct_gap_eV": 3.0, "magnetic_order": "none"}, "structure": {"cell": {"a": 6.896, "b": 5.025, "c": 12.542, "beta": 92.22}, "sites": [["K", "2e", 0, 0.2174, 0.25], ["Zn", "4g", 0.2054, 0.3315, 0.5608], ["Zn", "4g", 0.4906, 0.1588, 0.1222], ["B", "2f", 0.5, 0.664, 0.25], ["B", "4g", 0.1887, 0.1602, 0.9472], ["O", "2f", 0.5, 0.3877, 0.25], ["O", "4g", 0.0461, 0.2672, 0.8835], ["O", "4g", 0.2501, 0.1054, 0.432], ["O", "4g", 0.2787, 0.3011, 0.0316], ["O", "4g", 0.4044, 0.1983, 0.6684]], "relaxed_in": "revPBE+D3", "starting_structure": "a measured one from the Crystallography Open Database", "before_relaxation": {"space_group": "P2/c", "cell": {"a": 6.882, "b": 4.994, "c": 12.575, "beta": 92.95}, "sites": [["K", "2e", 0, 0.2044, 0.25], ["Zn", "4g", 0.2083, 0.3351, 0.5602], ["Zn", "4g", 0.4894, 0.1532, 0.1239], ["B", "2f", 0.5, 0.6592, 0.25], ["B", "4g", 0.1901, 0.1554, 0.9513], ["O", "2f", 0.5, 0.3815, 0.25], ["O", "4g", 0.0417, 0.2567, 0.8897], ["O", "4g", 0.2575, 0.1056, 0.4347], ["O", "4g", 0.2755, 0.2961, 0.035], ["O", "4g", 0.4067, 0.204, 0.668]]}}, "measured": ["Measured at an unlisted temperature: a = 6.882 Å, b = 4.994 Å, c = 12.575 Å and β = 92.95° (Chen et al., Solid State Sciences, 2004; COD 1510922). The relaxed volume is 0.6% larger. In the measured cell, the relaxed fractional coordinates put every atom within 0.10 Å of its measured place."], "notes_on_the_results": {"notes": ["Relaxed KZn₄(BO₃)₃: space group P2/c, 34 atoms in the primitive cell, 12.77 Å³ per atom, 3.65 g/cm³", "Neighbours: K has 10 O at 2.86 to 3.55 Å [2 more O at 3.66 Å]. Zn1 and Zn2 have 4 O at 1.92 to 2.01 Å [ZnO₄ tetrahedron, angles 103 to 121°]. B1 and B2 have 3 O at 1.35 to 1.42 Å. O1 has 1 B at 1.39 Å, 2 Zn at 1.97 Å and 2 K at 3.55 Å. O2 has 1 B at 1.35 Å, 1 Zn at 1.92 Å (B–O–Zn 120°) and 2 K at 2.97 and 3.09 Å. O3 has 1 B at 1.42 Å, 2 Zn at 1.96 and 2.01 Å and 1 K at 2.86 Å. O4 has 1 B at 1.40 Å, 2 Zn at 1.95 Å and 1 K at 3.43 Å. O5 has 1 B at 1.38 Å and 2 Zn at 1.98 and 2.00 Å. The shortest Zn–Zn distance is 3.20 Å, K–B 3.34 Å and K–Zn 3.61 Å.", "Formation energy: −1.849 eV per atom, from bcc K (space group Im-3m), hcp Zn (space group P6_3/mmc), α-rhombohedral B (space group R-3m) and O₂ molecules.", "Magnetism: no moments survive from a start with parallel spins.", "Band gap (revPBE+D3): 2.94 eV, indirect, from the zone-boundary point k = (0.5, 0.5, 0) to Γ. The least direct gap is 3.00 eV, at Γ. Here k is in the reciprocal axes of the conventional cell."]}, "run_times": {"this_calculation": ["The learned potential PET-MAD, first guess at the structure, which DFT may not use (34 atoms): 19 s on 4 vCPUs (Intel Xeon).", "revPBE+D3 single point (34 atoms, 24 k-points, spin-polarised): 19 s on 4 vCPUs (AMD EPYC).", "revPBE+D3 single point (34 atoms, 96 k-points): 6 s on 16 vCPUs (AMD EPYC).", "revPBE+D3 relaxation (34 atoms, 24 k-points, 7 steps): 7 s on 16 vCPUs (AMD EPYC).", "revPBE+D3 single point with band energies, 2 runs (34 atoms, 24 k-points): 5 s (bands at 20 k-points) and 9 s (bands at 77 k-points) on 16 vCPUs (AMD EPYC).", "s-dftd3, D3 dispersion energies at several volumes (34 atoms): 2 s on 4 vCPUs (Intel Xeon).", "Together these used 9.9 vCPU-minutes."]}}